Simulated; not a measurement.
{"material": "amorphous SiO₂/largely crystalline HfO₂ with an oxide layer of 75% Ga and 25% Tl", "family": "dipole layers between amorphous silica and largely crystalline hafnia", "design": {"dopant": "Tl", "codopant": "Ga", "share": 75}, "added_cations_1e14_per_cm2": {"Ga": 5.44, "Tl": 1.81}, "method": "Learned potentials made this structure. NEP89 quenched the two films, and PET-MAD relaxed them, and then, with every mass set to 25 u, melted the middle of the stack at 5000 K, held it at 3200 K for 4.5 ps, cooled it to 1400 K in 9 ps and then to 100 K, and relaxed it. r²SCAN at 500 eV (PAW, Γ point, dipole correction) then relaxed it for up to 12 steps, towards 0.12 eV/Å. Atoms tagged 0 stayed where the potentials put them, and those tagged 2 moved as one body. The undoped stacks' and crystalline oxides' values were calculated beforehand in the DFT code, with the same PAW files. A threshold shift is the vacuum step of a blank, which is the same stack with a layer of HfO₂, less this stack's.", "check_against_measurements": "This method missed its check: for six elements, differences between mean shifts were 0.32 V off, where 0.25 was allowed and predicting no change gives 0.44. That supports a large change's direction, and not its size. The other quantities are unchecked. No measured shift was compared for Ga. No measured shift was compared for Tl.", "limits": "There is no silicon channel, gate metal or fixed charge, and the layer was put at the interface by hand. The potentials have no explicit long-range electrostatics. PET-MAD's energies favour large dipoles more than r²SCAN's do, so it probably exaggerates differences between layers. The slab's free faces can set its gap. The melt's height is fixed by an assumed volume for each oxide, which the added thickness mostly repeats.", "note": "This is one small glass. Its step scatters from glass to glass by 0.6 to 1.2 V, depending on the layer, so only the mean of many is a prediction. A state's shares are as the DFT code divides it among the atoms, and another division would give other shares.", "zero_of_the_shifts": "The blank only adds HfO₂ to HfO₂, which should shift nothing, yet its vacuum step lies 0.26 ± 0.05 V from that of the stack with no layer, for an unknown cause. So the zero of these shifts is unsure by about that much, and those from the blank were mostly more negative than the measured ones.", "threshold_shift_of_all_cells_V": {"mean": -0.435, "standard_error": 0.077, "cells": 125, "mean_from_the_stack_with_no_layer": -0.174}, "r2SCAN": {"vacuum_step_hafnia_less_silica_eV": -0.215, "slab_gap_eV": 4.066, "highest_filled_state_shares": {"O": 0.91, "Si": 0.0, "Hf": 0.04, "Ga": 0.0, "Tl": 0.04}, "lowest_empty_state_shares": {"O": 0.55, "Si": 0.02, "Hf": 0.25, "Ga": 0.16, "Tl": 0.02}, "threshold_shift_V": -1.247, "largest_force_left_eV_per_angstrom": 0.084, "dopants": {"Ga": {"effective_coordination_number": 4.0, "oxygen_bond_angstrom": 1.853, "share_of_its_oxygens_on_Si": 0.27, "share_of_its_oxygens_on_Hf": 0.73}, "Tl": {"effective_coordination_number": 4.87, "oxygen_bond_angstrom": 2.728, "share_of_its_oxygens_on_Si": 0.64, "share_of_its_oxygens_on_Hf": 0.36}}, "Si_O_Si_bridges": 44, "oxygens_on_one_Si": 8, "O_O_bonds": 0}, "structure_from_the_learned_potentials": {"cell_angstrom": [10.5, 10.5, 29.0], "elements": "O Si O O O O O O O O O O O Si Si Si O O Si Si O O O O Si Si O Si Si O Si O Si O O O O Si O Si Si O O O Si O O O O O Si O O O O O O O Si O Si O Si O O Si Si Si Si O O O Hf O O Hf Hf O O O O O O O O O O O O Hf O O O Hf O Hf O O O O O O Hf O Hf O O Hf Hf Hf O O Hf O O O Hf Hf O O O O Hf O Hf Hf O Hf O Hf O Hf O O Hf Hf O O O Hf O O O Hf O Ga O Ga Ga O Ga O Tl O O Ga O O O Ga O Tl", "tags": "011001110001000011001101111100011001001110000010100101100001111000110011111211222221112122211112112122211122112122221122112121221122211222111212111111111111111111", "positions_angstrom": [[9.02, 7.674, 6.221], [9.123, 8.95, 12.147], [1.196, 7.205, 11.118], [6.569, 7.898, 8.831], [5.704, 0.952, 7.873], [3.366, 8.297, 13.295], [5.253, 9.325, 11.898], [2.398, 1.543, 10.153], [7.184, 9.766, 6.283], [5.627, 4.313, 5.655], [6.888, 3.154, 7.54], [3.954, 2.419, 11.974], [9.786, 10.264, 6.181], [10.114, 6.482, 6.559], [3.222, 9.884, 6.501], [6.782, 3.162, 5.912], [7.82, 5.6, 11.99], [3.2, 7.523, 15.87], [4.653, 4.762, 6.921], [9.652, 3.538, 6.196], [5.643, 5.844, 10.432], [1.871, 9.419, 9.863], [3.261, 10.345, 8.053], [5.726, 2.656, 9.943], [6.195, 5.533, 11.913], [2.23, 7.83, 10.0], [3.677, 7.638, 10.739], [9.122, 4.626, 11.84], [9.175, 4.836, 8.818], [6.327, 1.685, 5.421], [5.993, 0.391, 6.349], [7.044, 10.166, 10.193], [4.428, 7.957, 12.151], [0.166, 2.249, 6.054], [3.303, 5.57, 6.496], [9.895, 7.81, 13.007], [5.41, 5.811, 7.887], [2.508, 6.942, 6.913], [5.579, 0.92, 17.699], [5.477, 2.587, 11.561], [7.736, 8.857, 9.515], [2.224, 7.022, 8.506], [3.272, 8.268, 6.421], [9.987, 6.098, 8.151], [8.67, 9.215, 6.712], [1.891, 0.118, 5.88], [8.689, 8.263, 10.701], [4.352, 3.371, 7.757], [6.329, 1.304, 12.098], [10.084, 5.055, 5.749], [0.534, 0.724, 6.583], [9.083, 3.241, 12.65], [1.067, 7.062, 6.202], [10.406, 5.36, 12.446], [5.893, 3.983, 12.268], [8.748, 9.251, 8.333], [8.274, 3.358, 5.34], [9.363, 3.619, 7.779], [5.638, 2.512, 8.346], [1.349, 2.851, 12.217], [6.553, 10.236, 11.766], [1.609, 6.564, 13.846], [0.62, 6.784, 12.593], [4.597, 10.316, 5.781], [0.81, 0.624, 8.213], [6.348, 6.304, 9.086], [2.48, 1.798, 11.807], [3.0, 8.757, 14.794], [2.168, 0.381, 9.103], [7.698, 5.417, 9.082], [7.713, 9.576, 12.688], [9.573, 4.32, 10.284], [9.311, 4.426, 16.393], [5.478, 8.793, 17.782], [0.144, 8.814, 19.994], [1.953, 0.747, 23.228], [2.351, 0.194, 19.559], [0.17, 3.494, 20.015], [3.702, 7.145, 23.659], [3.702, 9.952, 23.6], [7.201, 9.954, 23.608], [7.204, 1.896, 23.658], [3.703, 4.703, 23.605], [7.395, 0.798, 19.43], [7.112, 3.514, 20.058], [2.644, 5.365, 17.337], [8.943, 4.75, 21.652], [9.07, 9.82, 15.129], [8.952, 7.471, 21.844], [8.952, 0.749, 23.23], [5.451, 9.998, 21.646], [3.62, 4.001, 19.884], [2.421, 6.698, 19.442], [5.496, 10.196, 19.524], [1.142, 7.764, 17.316], [1.953, 5.997, 23.232], [0.386, 4.178, 17.578], [7.22, 6.078, 19.908], [8.942, 9.998, 21.646], [10.46, 5.911, 19.558], [7.201, 4.705, 23.613], [5.452, 4.749, 21.651], [5.454, 0.748, 23.232], [5.749, 3.625, 17.913], [5.464, 4.758, 19.519], [4.031, 0.996, 19.964], [3.702, 1.893, 23.658], [0.204, 3.334, 22.132], [0.094, 2.175, 18.416], [1.831, 4.744, 19.26], [1.95, 4.745, 21.65], [4.028, 9.974, 15.141], [3.705, 8.583, 22.129], [1.954, 2.219, 21.84], [5.453, 7.47, 21.846], [1.95, 9.994, 21.645], [3.526, 7.635, 18.018], [8.79, 4.777, 19.515], [0.2, 9.953, 23.598], [0.204, 7.145, 23.658], [7.204, 8.79, 19.914], [2.98, 9.753, 17.797], [0.203, 8.582, 22.128], [0.254, 1.443, 14.503], [7.203, 3.339, 22.135], [1.473, 5.994, 15.768], [7.204, 7.147, 23.66], [3.704, 3.334, 22.132], [8.802, 8.525, 17.844], [9.033, 10.055, 19.393], [0.204, 1.894, 23.657], [8.951, 6.0, 23.235], [5.455, 2.221, 21.846], [0.5, 4.288, 15.028], [7.066, 7.363, 18.406], [5.454, 5.998, 23.236], [8.953, 2.222, 21.844], [0.202, 4.704, 23.603], [5.162, 6.423, 18.382], [10.017, 8.502, 16.202], [0.157, 0.765, 19.817], [1.953, 7.468, 21.842], [2.369, 0.438, 12.638], [7.202, 8.588, 22.132], [8.623, 2.768, 15.576], [6.925, 2.315, 18.436], [8.195, 5.714, 17.628], [0.719, 7.43, 19.074], [4.546, 10.245, 16.811], [1.38, 9.227, 14.857], [0.859, 10.487, 13.522], [9.958, 6.542, 15.776], [3.781, 2.954, 16.584], [8.662, 3.156, 18.126], [2.029, 1.894, 18.342], [0.198, 3.11, 13.618], [3.82, 8.855, 19.941], [5.407, 6.73, 12.701], [9.675, 0.589, 17.446], [9.267, 1.063, 15.605], [10.181, 10.174, 12.117], [9.51, 1.538, 10.401]]}, "structure_after_r2SCAN": {"cell_angstrom": [10.5, 10.5, 29.0], "elements": "O Si O O O O O O O O O O O Si Si Si O O Si Si O O O O Si Si O Si Si O Si O Si O O O O Si O Si Si O O O Si O O O O O Si O O O O O O O Si O Si O Si O O Si Si Si Si O O O Hf O O Hf Hf O O O O O O O O O O O O Hf O O O Hf O Hf O O O O O O Hf O Hf O O Hf Hf Hf O O Hf O O O Hf Hf O O O O Hf O Hf Hf O Hf O Hf O Hf O O Hf Hf O O O Hf O O O Hf O Ga O Ga Ga O Ga O Tl O O Ga O O O Ga O Tl", "tags": "011001110001000011001101111100011001001110000010100101100001111000110011111211222221112122211112112122211122112122221122112121221122211222111212111111111111111111", "positions_angstrom": [[9.02, 7.674, 6.221], [9.113, 8.967, 12.099], [1.216, 7.224, 11.134], [6.569, 7.898, 8.831], [5.704, 0.952, 7.873], [3.302, 8.243, 13.218], [5.22, 9.334, 11.878], [2.446, 1.578, 10.088], [7.184, 9.766, 6.283], [5.627, 4.313, 5.655], [6.888, 3.154, 7.54], [3.941, 2.469, 11.937], [9.786, 10.264, 6.181], [10.114, 6.482, 6.559], [3.222, 9.884, 6.501], [6.782, 3.162, 5.912], [7.809, 5.629, 11.969], [3.231, 7.654, 15.848], [4.653, 4.762, 6.921], [9.652, 3.538, 6.196], [5.637, 5.823, 10.42], [1.875, 9.423, 9.863], [3.261, 10.345, 8.053], [5.75, 2.669, 9.941], [6.186, 5.539, 11.904], [2.235, 7.834, 9.994], [3.702, 7.633, 10.683], [9.109, 4.657, 11.801], [9.175, 4.836, 8.818], [6.327, 1.685, 5.421], [5.993, 0.391, 6.349], [7.031, 10.16, 10.171], [4.41, 7.958, 12.116], [0.166, 2.249, 6.054], [3.303, 5.57, 6.496], [9.914, 7.872, 13.008], [5.41, 5.811, 7.887], [2.508, 6.942, 6.913], [5.605, 1.133, 17.39], [5.474, 2.598, 11.556], [7.734, 8.852, 9.509], [2.224, 7.022, 8.506], [3.272, 8.268, 6.421], [9.987, 6.098, 8.151], [8.67, 9.215, 6.712], [1.891, 0.118, 5.88], [8.683, 8.231, 10.679], [4.352, 3.371, 7.757], [6.302, 1.298, 12.085], [10.084, 5.055, 5.749], [0.534, 0.724, 6.583], [9.042, 3.244, 12.546], [1.067, 7.062, 6.202], [10.378, 5.398, 12.402], [5.903, 3.989, 12.274], [8.748, 9.251, 8.333], [8.274, 3.358, 5.34], [9.363, 3.619, 7.779], [5.638, 2.512, 8.346], [1.323, 2.874, 12.099], [6.526, 10.232, 11.739], [1.566, 6.528, 13.878], [0.628, 6.795, 12.604], [4.597, 10.316, 5.781], [0.81, 0.624, 8.213], [6.348, 6.304, 9.086], [2.478, 1.832, 11.734], [2.95, 8.78, 14.705], [2.168, 0.381, 9.103], [7.698, 5.417, 9.082], [7.684, 9.545, 12.63], [9.595, 4.335, 10.265], [9.075, 4.528, 16.061], [5.55, 9.054, 17.51], [0.321, 9.069, 19.58], [2.042, 0.94, 22.901], [2.333, 0.418, 19.26], [0.248, 3.68, 19.674], [3.791, 7.338, 23.333], [3.791, 10.146, 23.273], [7.29, 10.147, 23.281], [7.293, 2.089, 23.332], [3.792, 4.896, 23.278], [7.44, 0.993, 19.117], [7.211, 3.719, 19.726], [2.664, 5.056, 17.049], [9.032, 4.943, 21.325], [8.963, 9.879, 14.905], [9.041, 7.664, 21.517], [9.041, 0.942, 22.903], [5.54, 10.191, 21.32], [3.731, 4.178, 19.616], [2.454, 6.853, 18.968], [5.577, 10.442, 19.232], [0.865, 7.59, 16.889], [2.042, 6.19, 22.906], [0.162, 4.692, 17.336], [7.326, 6.299, 19.651], [9.031, 10.191, 21.319], [10.539, 6.146, 19.499], [7.29, 4.898, 23.287], [5.541, 4.942, 21.324], [5.543, 0.941, 22.905], [5.814, 3.808, 17.588], [5.566, 4.936, 19.204], [4.048, 1.163, 19.649], [3.792, 2.086, 23.331], [0.293, 3.527, 21.805], [0.112, 2.36, 18.102], [1.921, 4.872, 19.021], [2.039, 4.938, 21.323], [3.952, 10.051, 14.909], [3.794, 8.776, 21.802], [2.043, 2.412, 21.514], [5.542, 7.663, 21.52], [2.039, 10.187, 21.318], [3.723, 7.934, 17.861], [8.916, 5.005, 19.183], [0.29, 10.146, 23.271], [0.293, 7.338, 23.331], [7.295, 9.008, 19.607], [2.953, 9.949, 17.535], [0.292, 8.775, 21.801], [0.184, 1.43, 14.364], [7.292, 3.532, 21.808], [1.341, 5.819, 15.779], [7.293, 7.34, 23.334], [3.793, 3.527, 21.805], [8.846, 8.631, 17.506], [9.082, 10.21, 19.024], [0.294, 2.087, 23.33], [9.04, 6.193, 22.908], [5.544, 2.414, 21.519], [0.386, 4.163, 14.931], [7.129, 7.545, 18.138], [5.543, 6.192, 22.909], [9.042, 2.415, 21.517], [0.291, 4.897, 23.276], [5.24, 6.611, 18.109], [9.887, 8.356, 15.704], [0.176, 1.003, 19.504], [2.042, 7.661, 21.516], [2.349, 0.457, 12.527], [7.291, 8.781, 21.805], [8.416, 2.783, 15.313], [6.99, 2.502, 18.112], [8.098, 5.866, 17.352], [0.717, 7.574, 18.713], [4.53, 10.479, 16.526], [1.32, 9.218, 14.69], [0.839, 10.507, 13.405], [9.637, 6.436, 15.311], [3.914, 3.072, 16.194], [8.706, 3.316, 17.815], [2.041, 2.145, 18.019], [0.158, 3.07, 13.495], [3.926, 9.021, 19.654], [5.405, 6.744, 12.679], [9.596, 0.778, 17.226], [9.124, 1.109, 15.407], [10.153, 10.193, 11.994], [9.426, 1.564, 10.339]]}, "run_times": ["melt and quench of 2 cells with the learned potential PET-MAD, 64 runs (162 atoms): 3,101 to 7,456 s each on 4 vCPUs (AMD EPYC, Intel Xeon).", "r²SCAN relaxation, 126 runs (162 atoms): 112 to 1,014 s each on 16 vCPUs (AMD EPYC, Intel Xeon).", "HSE06 single point, 4 runs (162 atoms): 435 to 557 s each on 16 vCPUs (AMD EPYC)."]}